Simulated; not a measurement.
{"material": "amorphous Ta₅₂Ti₂₈Nb₂₀ oxide", "family": "optical oxide films and glasses", "design": {"base": "Ta", "second": "Nb", "second_percent": 20, "third": "Ti", "third_percent": 28, "fourth": null, "fourth_percent": 0}, "nominal_atomic_percent": {"Nb": 5.95, "O": 70.24, "Ta": 15.48, "Ti": 8.33}, "method": "One cell of this glass, which learned potentials quenched from the melt and DFT then relaxed. One cell's values scatter about the glass's. Springs kept the hot anions from pairing. So fast a quench leaves more disorder than a real glass has, and the composition may really crystallise or unmix. VASP then calculated the cells in r²SCAN+rVV10 at one k-point, without spin. A cell counts as relaxed if no force is over 0.15 eV/Å. A learned potential proposes how the ions follow a strain or a field, and directions in which it slides are pinned. That can leave one cell's modulus a fifth too high. The moduli are Voigt's averages, an upper bound. Neighbours are counted within 1.32 times the cation's usual distance to its three nearest anions, and their means are over the cations. The mean bond length averages each kind of bond's median. The formation energy is from the elements' crystals and molecules, whose runs had their own cutoff and k-meshes, with no correction. The electrons' responses are plain r²SCAN's. The spectrum is of independent electrons on a finer mesh, with the empty bands raised by HSE06's shift. Tauc's line is fitted where α is 30,000 to 200,000 per cm, and no gap is given where it ends well below the cells' lowest transitions. The index is at 633 nm, from ε∞ in a finite field, with that spectrum's dispersion.", "check_against_measurements": {"summary": "Against measurements on dense films and bulk glasses of oxides and oxynitrides, this method's mean error, and its root-mean-square error in a change, were: density 1% low and 5% (45 cases); Young's modulus 18% low and 21% (29 cases); index 1% high and 3% (34 cases); dielectric constant κ 3% low and 37% (76 cases); Tauc gap 13% low and 23% (31 cases, and 1 with no value). Over amorphous materials of all sorts, they were 1% high and 2% for 50 bond lengths, and 1% high and 13% for 53 coordination numbers. No formation energy or thermal conductivity was compared.", "properties": {"density": {"bar": "met", "least_change_taken_as_resolved": "12%"}, "Young's modulus": {"bar": "missed, with an error in a change of 21% (23% among films), against a bar of 11% and 64% for predicting no change", "least_change_taken_as_resolved": "26%"}, "refractive index": {"bar": "missed, with an error in a change of 4.1% among films, against a bar of 3.5% and 19% for predicting no change", "least_change_taken_as_resolved": "7%"}, "dielectric constant κ": {"bar": "missed, with an error in a change of 37% (45% among films), against a bar of 15% and 90% for predicting no change", "least_change_taken_as_resolved": "57%"}, "Tauc gap": {"bar": "missed, with an error in a change of 23%, against a bar of 9% and 39% for predicting no change", "least_change_taken_as_resolved": "26%"}, "mean bond length": {"bar": "missed, with an error in a change of 2.7% among films, against a bar of 2% and 22% for predicting no change", "least_change_taken_as_resolved": "4%"}, "mean coordination number": {"bar": "missed, with an error in a change of 13% (15% among films), against a bar of 10% and 69% for predicting no change", "least_change_taken_as_resolved": "17%"}}}, "atoms_in_the_cell": {"Nb": 6, "O": 73, "Ta": 16, "Ti": 9}, "density_g_per_cm3": 5.7, "youngs_modulus_gpa": 70.658, "mean_coordination": 5.323, "mean_bond_length_angstrom": 1.925, "formation_energy_ev_per_atom": -3.038, "static_dielectric_constant": 20.45, "refractive_index": 2.133, "tauc_gap_ev": 4.427, "bulk_modulus_gpa": 56.152, "shear_modulus_gpa": 27.381, "electronic_dielectric_constant": 4.335, "hse06_gap_between_levels_at_gamma_ev": 4.453, "failures": [], "structure_from_the_learned_potential": {"cubic_cell_side_angstrom": 11.385, "positions_angstrom": {"Nb": [[0.134, 1.76, 4.576], [6.68, 8.052, 7.281], [0.728, 7.698, 9.511], [1.953, 4.493, 9.77], [1.758, 8.526, 1.013], [2.828, 0.062, 5.63]], "O": [[9.744, 9.522, 10.712], [4.488, 3.902, 2.422], [8.298, 8.05, 8.688], [2.095, 9.76, 5.905], [4.929, 4.127, 7.618], [7.995, 4.084, 5.112], [2.483, 4.632, 5.454], [0.539, 3.496, 4.197], [4.354, 8.134, 10.505], [11.118, 8.854, 8.239], [2.065, 10.251, 1.593], [0.257, 7.965, 1.801], [5.527, 10.076, 3.244], [5.968, 10.562, 9.261], [5.337, 1.474, 7.834], [5.598, 2.564, 11.271], [8.919, 7.899, 1.376], [4.711, 11.357, 5.526], [4.871, 1.217, 2.25], [10.061, 8.672, 3.681], [8.069, 10.868, 3.261], [7.453, 6.036, 7.036], [2.501, 0.953, 7.129], [6.619, 4.307, 9.501], [6.576, 7.998, 5.322], [3.797, 10.694, 11.114], [6.896, 8.603, 11.125], [8.8, 3.513, 11.314], [6.346, 10.96, 0.777], [5.988, 7.227, 2.645], [4.909, 8.674, 7.42], [1.18, 5.943, 8.788], [7.196, 1.729, 9.496], [1.245, 6.944, 5.868], [6.03, 6.932, 8.812], [2.463, 8.149, 8.249], [5.255, 5.455, 4.475], [8.189, 6.212, 10.76], [0.298, 4.309, 10.719], [2.626, 1.746, 0.788], [1.246, 9.294, 10.639], [8.939, 10.899, 8.685], [10.595, 6.971, 10.323], [3.296, 7.481, 1.62], [9.621, 2.145, 3.952], [9.23, 7.71, 6.297], [11.054, 0.057, 3.612], [0.176, 6.082, 3.588], [3.643, 5.816, 9.565], [0.138, 0.258, 0.253], [7.369, 4.385, 2.568], [8.734, 0.773, 11.298], [3.555, 3.162, 9.661], [0.081, 1.561, 6.364], [10.826, 1.097, 9.077], [1.907, 0.67, 9.607], [2.863, 4.64, 0.266], [1.849, 6.982, 11.015], [10.499, 5.127, 6.025], [6.677, 1.615, 4.244], [8.804, 6.357, 3.898], [1.298, 3.266, 8.476], [4.657, 2.843, 5.451], [7.506, 1.888, 1.883], [9.737, 10.384, 5.994], [1.971, 1.05, 4.319], [7.373, 9.809, 7.125], [3.903, 6.447, 6.835], [3.708, 8.09, 4.629], [7.456, 1.078, 6.601], [5.412, 5.7, 0.731], [10.073, 5.551, 1.291], [9.298, 4.911, 8.954]], "Ta": [[4.249, 4.687, 5.913], [8.812, 5.783, 5.668], [7.248, 0.281, 8.253], [5.296, 2.973, 9.093], [10.11, 11.335, 10.451], [9.437, 9.157, 7.475], [5.474, 9.856, 10.875], [9.639, 10.371, 4.111], [5.406, 8.382, 3.945], [7.951, 2.826, 3.656], [5.762, 5.269, 2.588], [9.91, 5.014, 10.824], [10.096, 6.974, 2.562], [2.664, 7.923, 6.32], [3.733, 6.299, 0.134], [2.069, 0.154, 0.019]], "Ti": [[4.264, 2.506, 1.216], [4.243, 7.386, 8.763], [6.427, 0.198, 2.475], [5.69, 1.453, 5.91], [7.59, 2.22, 0.022], [0.689, 5.218, 5.008], [8.594, 8.074, 11.003], [0.981, 1.526, 8.237], [7.646, 5.685, 9.034]]}}, "structure_relaxed_by_dft": {"cubic_cell_side_angstrom": 11.374, "positions_angstrom": {"Nb": [[0.18, 1.763, 4.524], [6.652, 8.02, 7.24], [0.72, 7.732, 9.527], [1.951, 4.484, 9.775], [1.749, 8.624, 1.059], [2.857, 0.052, 5.564]], "O": [[9.787, 9.499, 10.745], [4.465, 3.857, 2.415], [8.264, 8.012, 8.672], [2.082, 9.758, 5.863], [4.909, 4.089, 7.608], [7.996, 4.07, 5.119], [2.458, 4.584, 5.459], [0.52, 3.517, 4.122], [4.369, 8.123, 10.493], [11.093, 8.881, 8.258], [1.958, 10.344, 1.674], [0.222, 8.0, 1.762], [5.536, 10.021, 3.177], [5.857, 10.569, 9.251], [5.337, 1.464, 7.819], [5.608, 2.521, 11.278], [8.888, 7.905, 1.411], [4.74, 11.304, 5.48], [4.864, 1.156, 2.306], [10.064, 8.643, 3.726], [8.074, 10.838, 3.261], [7.418, 6.029, 7.014], [2.577, 0.925, 7.093], [6.598, 4.317, 9.494], [6.582, 7.99, 5.28], [3.778, 10.619, 11.248], [6.914, 8.629, 11.095], [8.771, 3.516, 11.289], [6.383, 11.02, 0.734], [6.002, 7.171, 2.616], [4.855, 8.63, 7.352], [1.156, 5.982, 8.837], [7.171, 1.715, 9.498], [1.24, 6.929, 5.858], [5.995, 6.931, 8.767], [2.443, 8.169, 8.25], [5.242, 5.425, 4.469], [8.157, 6.208, 10.767], [0.259, 4.278, 10.673], [2.636, 1.782, 0.785], [1.24, 9.401, 10.662], [8.874, 10.862, 8.726], [10.563, 6.983, 10.336], [3.311, 7.57, 1.64], [9.617, 2.09, 3.963], [9.22, 7.693, 6.307], [11.089, 0.019, 3.642], [0.228, 6.11, 3.548], [3.611, 5.828, 9.57], [0.148, 0.373, 0.231], [7.372, 4.351, 2.546], [8.781, 0.786, 11.25], [3.572, 3.189, 9.719], [0.161, 1.58, 6.31], [10.914, 0.931, 8.959], [2.009, 0.702, 9.594], [2.734, 4.734, 0.27], [1.856, 7.116, 11.025], [10.505, 5.114, 6.011], [6.673, 1.586, 4.222], [8.787, 6.342, 3.888], [1.339, 3.25, 8.458], [4.635, 2.809, 5.432], [7.524, 1.858, 1.889], [9.674, 10.382, 6.016], [2.03, 1.093, 4.272], [7.318, 9.788, 7.15], [3.846, 6.403, 6.846], [3.703, 8.048, 4.628], [7.447, 1.054, 6.59], [5.347, 5.662, 0.724], [10.056, 5.543, 1.3], [9.274, 4.933, 8.932]], "Ta": [[4.227, 4.664, 5.913], [8.815, 5.786, 5.664], [7.184, 0.265, 8.244], [5.306, 2.958, 9.112], [10.141, 11.301, 10.408], [9.402, 9.159, 7.498], [5.475, 9.856, 10.894], [9.643, 10.355, 4.131], [5.392, 8.335, 3.899], [7.961, 2.808, 3.665], [5.755, 5.22, 2.573], [9.886, 5.018, 10.819], [10.106, 6.97, 2.574], [2.654, 7.924, 6.305], [3.694, 6.354, 0.152], [2.064, 0.177, 0.022]], "Ti": [[4.291, 2.434, 1.252], [4.206, 7.389, 8.753], [6.454, 0.179, 2.477], [5.689, 1.438, 5.883], [7.595, 2.189, 0.034], [0.691, 5.204, 4.975], [8.617, 8.063, 11.03], [1.073, 1.496, 8.186], [7.632, 5.706, 9.03]]}}, "run_times": ["melt and quench on the learned potential PET-MAD-S 1.6 (with VASP's single points, to correct its pressure), 6 runs (101 to 104 atoms): 5,406 to 9,394 s each on 4 vCPUs (AMD EPYC, Intel Xeon).", "r²SCAN+rVV10 relaxation in VASP, 6 runs (101 to 104 atoms): 590 to 2,038 s each on 16 vCPUs (AMD EPYC).", "r²SCAN response to a field in VASP, 4 runs (101 to 104 atoms): 1,660 to 4,119 s each on 16 vCPUs (AMD EPYC, Intel Xeon).", "r²SCAN+rVV10 force constants in VASP, 4 runs (101 to 104 atoms): 730 to 1,019 s each on 16 vCPUs (AMD EPYC, Intel Xeon).", "r²SCAN+rVV10 elastic constants in VASP, 6 runs (101 to 104 atoms): 1,093 to 1,898 s each on 16 vCPUs (AMD EPYC, Intel Xeon).", "HSE06 levels in VASP, 4 runs (101 to 104 atoms): 360 to 467 s each on 16 vCPUs (AMD EPYC, Intel Xeon).", "r²SCAN optical spectrum in VASP, 4 runs (101 to 104 atoms): 734 to 1,361 s each on 16 vCPUs (AMD EPYC, Intel Xeon).", "r²SCAN response to a field in VASP (again, by damped steps, as the Born charges had missed their sum rule) (101 atoms): 5,111 s on 16 vCPUs (AMD EPYC)."]}